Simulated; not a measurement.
{"formula": "NaCeSn2Br8", "space_group": "P2/m", "property": "refractive index and optical absorption", "method": {"name": "r²SCAN+U by independent particles, moved to HSE06's gap, without excitons, local fields, phonons or spin–orbit coupling", "program": "dft", "known_error": "We have no test on magnets, and in our tests on 54 other crystals with direct gaps over 1.2 eV, it missed the refractive index measured below the gap by 3% on average."}, "notes": ["In a magnet one shift for all transitions is crude, and those within an ion's own shell, which colour many such crystals, are missing. r²SCAN+U misplaces the f levels of Ce, so the transitions from or to them are unreliable.", "Spin–orbit coupling, which is left out, splits a partly filled f shell, and may change the gap and this spectrum markedly.", "The onsets share the error of HSE06's gap. We have no test on such magnets, and in our tests on 44 magnetic insulators of 3d metals HSE06 missed the measured gap by 0.7 eV on average.", "Coordinates of k are in the reciprocal axes of the conventional cell.", "The remaining notes are on the crystal's structure and ground state.", "In our tests on UO₂, CeO₂ and CeF₃, the gap in r²SCAN+U was about 1 to 3 eV too narrow (against the measured gaps in Chen and Kaltsoyannis, J. Phys. Chem. C 126, 11426, 2022; Lukens et al., Chemical Science, 2023; and Itoh et al., Journal of Luminescence, 2009).", "r²SCAN+U can choose the wrong magnetic order, or give one to a crystal that really has none."], "caution": "The crystal's structure or ground state is in some doubt; see the notes after the results.", "values": {"refractive_index_at_long_wavelengths": 1.96, "electronic_permittivity": 3.84, "refractive_index_at_589_nm": 2.03, "refractive_index_at_589_nm_by_polarisation": {"at 35° from a": 2.01, "along b": 2.03, "at 36° from c": 2.04}, "birefringence_at_long_wavelengths": 0.023, "birefringence_at_589_nm": 0.03, "abbe_number": 19, "onset_of_direct_absorption_at_1_per_μm_eV": 3.78, "onset_above_band_gap_eV": 0.41, "onset_of_direct_absorption_at_10_per_μm_eV": 4.54, "direct_absorption_at_589_nm_per_μm": 0, "efficiency_of_an_ideal_solar_cell_0.5_μm_thick_by_direct_absorption_percent": 0.4}, "structure": {"cell": {"a": 6.77, "b": 8.775, "c": 7.144, "beta": 91.1}, "sites": [["Na", "1a", 0, 0, 0], ["Ce", "1b", 0, 0.5, 0], ["Sn", "2l", 0.5, 0.2395, 0.5], ["Br", "2m", 0.2645, 0, 0.6528], ["Br", "2n", 0.2407, 0.5, 0.665], ["Br", "4o", 0.2423, 0.2511, 0.1541]], "relaxed_in": "r²SCAN+U (U = 1 eV on Ce)", "starting_structure": "a calculated one from the Alexandria database"}, "ground_state": {"method": "r²SCAN+U", "program": "dft", "energy_above_hull_meV_per_atom": 35, "magnetic_order": "ferromagnetic", "kind_of_order_is_decided_in_this_method": false}, "notes_on_the_results": {"notes": ["Every transition is moved up by 1.30 eV, which makes the least direct gap 3.40 eV, as in HSE06. The band gap in HSE06 is 3.37 eV, and without a phonon or the flip of a spin nothing is absorbed between the two.", "The transition across r²SCAN+U's least direct gap, at the zone-boundary point k = (0.5, 0.5, −0.5), is forbidden or nearly so: its Kane energy 2|p|²/m is under 0.01 eV. The first transition at that point whose mean Kane energy is 1 eV or more lies 1.41 eV higher.", "Direct absorption that is under 1 per μm, but can still matter in a thick piece, begins at the least direct gap of 3.40 eV.", "Some polarisation reaches 1 per μm at 3.72 eV, and at 4.00 eV all of them do, a spread of 0.28 eV. The first polarisation lies nearly perpendicular to the ab plane and the last along b, 90° apart.", "Up to 10 eV, the mean ε₂, smoothed by 0.1 eV, has a peak of 6.3 at 6.9 eV.", "The remaining notes are on the crystal's structure and ground state.", "The magnetic order is undecided, since the lowest states are too close to rank with confidence."]}, "run_times": {"this_property": ["HSE06 single point with band energies (12 atoms, 3×3×3 k-mesh, bands at 8 k-points, spin-polarised): 3.0 min on 16 vCPUs (AMD EPYC).", "r²SCAN+U single point with independent-particle optics, 2 runs (12 atoms, 108 k-points, spin-polarised): 61 s (1 k-point for the optics, 37 empty bands) and 9.5 min (85 empty bands, k·p interpolation between the k-points) on 16 vCPUs (Intel Xeon).", "Together these used 3.6 vCPU-hours."]}}